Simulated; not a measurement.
{"formula": "Au10In3", "space_group": "P6_3/m", "property": "Mössbauer parameters", "of": {"nucleus": "197Au"}, "method": {"name": "r²SCAN", "program": "dft", "known_error": "Those of linear gold(I) were 11 to 38% too small, and those of square-planar gold(III) up to 1.9 mm/s off, most of all where the measured one is near zero."}, "notes": ["Spin–orbit coupling is left out, which can move the gradients at and beside Au and In. In our tests it moved some heavy elements' by next to nothing, and Bi's in Bi₂Se₃ by over half."], "caution": "Some of these results are doubtful; see the notes after them.", "values": {"sites": {"Au1": {"isomer_shift_mm_per_s": null, "quadrupole_splitting_mm_per_s": -0.35, "Vzz_1e21_V_per_m2": -3.31, "asymmetry": 0, "Vzz_axis": "along c"}, "Au2": {"isomer_shift_mm_per_s": null, "quadrupole_splitting_mm_per_s": -0.45, "Vzz_1e21_V_per_m2": -4.24, "asymmetry": 0.12, "Vzz_axis": "at right angles to c (towards a neighbouring Au)"}, "Au3": {"isomer_shift_mm_per_s": null, "quadrupole_splitting_mm_per_s": -0.76, "Vzz_1e21_V_per_m2": -6.57, "asymmetry": 0.74, "Vzz_axis": "at right angles to c"}, "Au4": {"isomer_shift_mm_per_s": null, "quadrupole_splitting_mm_per_s": -0.54, "Vzz_1e21_V_per_m2": -4.92, "asymmetry": 0.39, "Vzz_axis": "at right angles to c"}}}, "structure": {"cell": {"a": 10.635, "c": 4.849}, "sites": [["Au", "2c", "1/3", "2/3", 0.25], ["Au", "6h", 0.0239, 0.4347, 0.25], ["Au", "6h", 0.1781, 0.0506, 0.25], ["Au", "6h", 0.4856, 0.2783, 0.25], ["In", "6h", 0.1038, 0.7411, 0.25]], "relaxed_in": "r²SCAN", "starting_structure": "a measured one from the Crystallography Open Database"}, "ground_state": {"method": "r²SCAN", "program": "dft", "energy_above_hull_meV_per_atom": 0, "magnetic_order": "none"}, "notes_on_the_results": {"notes": ["The parameters are for atoms at rest. Velocities are for the γ ray of 77.3 keV. The splitting has the sign of eQVzz, for the ground level's tabulated quadrupole moment Q of +547 mb (Stone, IAEA, INDC(NDS)-0833, 2021). A site's number counts its element's sites in the structure's order.", "At Au1 the isomer shift comes out as −0.08 mm/s.", "At Au2 the isomer shift comes out as +0.24 mm/s.", "At Au2, a coarser mesh of k-points changes the quadrupole splitting by 0.03 mm/s.", "At Au3 the isomer shift comes out as +0.15 mm/s.", "At Au3, a coarser mesh of k-points changes the quadrupole splitting by 0.04 mm/s.", "At Au4 the isomer shift comes out as −0.19 mm/s.", "By Löwdin's projections in the DFT code, Au2's d orbitals hold 9.72 electrons, and dxy + dx²−y² − (dxz + dyz)/2 − dz² is 0.00, with z along the axis of Vzz; Au3's d orbitals hold 9.72 electrons, and dxy + dx²−y² − (dxz + dyz)/2 − dz² is −0.01, with z along the axis of Vzz; Au4's d orbitals hold 9.74 electrons, and dxy + dx²−y² − (dxz + dyz)/2 − dz² is −0.01, with z along the axis of Vzz. These counts move charge from anions to cations, so they compare only between sites with like neighbours, and to about 0.03 electron. A positive imbalance makes Vzz more positive, but uneven p orbitals, which aren't counted, often outweigh it.", "The isomer shift is against a source in Pt, from the density at the nucleus by a straight line that is fitted to the measured shifts of 12 sites. It misses those by nearly a fifth of their range, so the shift isn't given as a value."]}, "run_times": {"this_property": ["r²SCAN single point with electric field gradients (26 atoms, 275 k-points): 2.4 min on 4 vCPUs (Intel Xeon).", "r²SCAN single point with electric field gradients on a coarser k-mesh as a check (26 atoms, 144 k-points): 2.3 min on 4 vCPUs (Intel Xeon).", "r²SCAN single point (26 atoms, 250 k-points): 30 s on 16 vCPUs (AMD EPYC).", "Together these used 27 vCPU-minutes."]}}